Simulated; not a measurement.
{"formula": "Pr3WO6(BO3)", "space_group": "P6_3", "property": "surface energy and band edges", "of": {"face": "(1 1 -2 1)", "terminations": ["O, with O2B at 0.25 Å beneath it as cut", "O, with 3 O at 0.18 Å beneath it as cut"]}, "method": {"name": "r²SCAN on a slab", "program": "our DFT code"}, "notes": ["The cut breaks 13.0 Pr–O (2.38 to 2.64 Å), 1.9 W–O (1.88 to 1.98 Å) and 0.9 B–O (1.37 Å) bonds per nm², for the two new faces together.", "The slab's two sides differ, so its energy and stress are their means, and any pair of numbers is in the order of the terminations.", "The slab is bare and stoichiometric. A learned potential (PET-OMat) chose its cut.", "The values leave out spin–orbit coupling.", "The remaining notes are on the crystal's structure and ground state.", "Pr is calculated as trivalent, with its 4f electrons held in the core, so their moment and levels are left out. Its PAW file is pslibrary's, regenerated with an added f projector that was set by agreement with VASP.", "Pr's filled 4f level can really lie above the anions' bands, and narrow the gap greatly.", "The gap in r²SCAN is usually too narrow, unless a real 4f level lies inside it.", "The ground state's values with spin–orbit coupling are our DFT code's without it, plus the changes that VASP finds in r²SCAN, since our DFT code can't add it with our PAW files that hold 4f electrons in the core."], "caution": "Some of these results are doubtful; see the notes after them.", "values": {"mean_surface_energy_J_per_m2": null, "ionisation_energy_eV": null, "electron_affinity_eV": null}, "structure": {"cell": {"a": 8.774, "c": 5.578}, "sites": [["Pr", "6c", 0.0842, 0.3592, 0], ["W", "2b", "1/3", "2/3", 0.459], ["B", "2a", 0, 0, 0.3431], ["O", "6c", 0.0449, 0.1741, 0.3508], ["O", "6c", 0.1402, 0.6213, 0.2352], ["O", "6c", 0.2013, 0.7285, 0.6604]], "relaxed_in": "r²SCAN", "starting_structure": "a calculated one from the Materials Project", "slab": {"atoms": 140, "thickness_A": 17.2, "surface_cell": {"a": 10.4, "b": 10.4, "gamma": 93.9}}}, "ground_state": {"method": "r²SCAN", "program": "our DFT code", "energy_above_hull_meV_per_atom": 0, "magnetic_order_without_4f_moments": "none"}, "notes_on_the_results": {"notes": ["As cut, the slab has an electric field inside, from a polar cut or from charge that passes between its sides, and it wasn't relaxed. Another termination of this face needn't have one. Such a field tilts a slab's levels, and makes its energy depend on its thickness. So its figures are unreliable, and none is given as a value."], "on_the_method": {"known_error": "None applies, since it gives no value."}}, "run_times": {"this_property": ["The learned potential PET-OMat, first guess at the structure, which DFT may not use (28 atoms): 8 s on 4 vCPUs (Intel Xeon).", "The learned potential PET-OMat, screening and relaxations of candidate slabs, 5 runs: from 2.2 min (at most 128 atoms, 1 face) to 7.5 min (at most 128 atoms, 11 faces) on 16 vCPUs, summing to 22 min.", "Our DFT code, r²SCAN relaxation in a fixed cell, 4 runs (6 k-points, cell with vacuum): from 40 s (56 atoms, 9 steps) to 3.2 min (140 atoms, 6 steps) on 16 vCPUs, summing to 5.8 min.", "Our DFT code, r²SCAN single point, 14 runs: from 24 s (84 atoms, 3 k-points, cell with vacuum) to 20 min (140 atoms, 42 k-points, cell with vacuum) on 16 vCPUs, summing to 72 min.", "Our DFT code, r²SCAN single point, 4 runs (28 atoms): from 40 s to 66 s (both of those: 48 k-points) on 4 vCPUs (Intel Xeon), summing to 3.2 min.", "Our DFT code, r²SCAN single point with band energies, 2 runs (cell with vacuum): 2.8 min (140 atoms, 8 k-points, bands at 18 k-points) and 3.6 min (84 atoms, 12 k-points, bands at 22 k-points) on 16 vCPUs.", "Our DFT code, r²SCAN single point with band energies (28 atoms, 36 k-points, bands at 1 k-point): 25 s on 4 vCPUs (Intel Xeon).", "Our DFT code, HSE06 single point with band energies (28 atoms, 36 k-points, bands at 3 k-points): 5.2 min on 16 vCPUs (Intel Xeon).", "Our DFT code, HSE06 single point, 2 runs (cell with vacuum): 8.2 min (56 atoms, 6 k-points) and 45 min (84 atoms, 3 k-points) on 16 vCPUs.", "Together these used 44 vCPU-hours.", "These runs were for 5 cuts of its faces together."]}}